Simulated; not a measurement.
{"subject": "Diffusion of one Ru adatom on Cu(111) under 1.5% of biaxial tension", "series": ["Adatoms on Cu(111) under 1.5% of biaxial tension, in which the adatom changes", "Ru adatoms on Cu(111), under strain, in which the biaxial strain changes"], "substrate": "The cell has Cu₆₄ and one adatom, in 10.22 × 10.22 Å at 60°, and is 21.7 Å high. It was cut from the fcc crystal (a = 3.561 Å in r²SCAN+rVV10), with close-packed rows along x, and its lowest 32 atoms are held. The clean slab was relaxed in each semilocal method, also from one random shake, which found nothing lower by over 0.02 eV. No other reconstruction was tried, whatever the real face does.", "method": {"r²SCAN+rVV10": "Plane-wave PAW in the DFT code, with a cutoff of 450 eV (the middle of a smooth one), 3 × 3 k-points centred on Γ, Gaussian smearing of 0.15 eV extrapolated to zero, and a dipole correction. Spin is collinear, with a free moment. Each site and saddle is converged to 0.03 eV/Å on DFT's own forces, and each saddle's DFT curvature along its path is negative or nearly zero, unless a doubt says otherwise. Forces had an SCF tolerance of 1e-6 eV an atom, which is looser than the default. Each energy had the default, and the program's search for lower electronic states.", "PBEsol": "Converged in the same way at its own lattice constant (+0.1%), with a cutoff of 420 eV. Its points began at r²SCAN+rVV10's, and it had no search of its own for other sites or paths.", "RPBE": "Converged in the same way at its own lattice constant (+3.2%), with a cutoff of 420 eV. Its points began at r²SCAN+rVV10's, and it had no search of its own for other sites or paths.", "search": "The learned potential PET-MAD-S v1.6.0 and then PET-OMat-S v1.0.0, corrected to this case's 16 r²SCAN+rVV10 points, proposed the structures. From 6 unlike places it found 2 sites and traced 1 path between sites, and 4 exchanges with one surface atom, of which DFT followed the lowest if it came within about 0.6 eV of the hops. Every energy here is DFT's, but which sites a saddle joins, and the stability of each point in other directions, rest on that corrected potential. An exchange that DFT didn't follow can still end far below the adatom's lowest site.", "left_out": "The energies have no zero-point or thermal part, and no spin–orbit coupling. The cell is neutral, and the surface has no defects but those named."}, "known_errors": ["No measurement on a strained, capped, alloyed or partly covered metal was compared. Against 87 measured barriers on flat faces, mostly of metals, r²SCAN+rVV10's median error is 26% (0.08 eV), more often too high than too low, which misses our mark of 20%. Between cases that share an adatom or a substrate and differ by over 0.1 eV, it has the right order in 169 of 186 pairs, with a mean error of 47% of the mean difference. The measurements have errors too, and those of different laboratories sometimes differ severalfold. On the 67 that all three have, the median errors are 25% in r²SCAN+rVV10, 26% in PBEsol and 19% in RPBE.", "Against 26 measured adsorption energies of metal atoms, nearly all on metals, r²SCAN+rVV10's median error is 26% (0.53 eV; always guessing the measured median gives 15%), and it binds too strongly in 21. That misses our mark of 10%.", "A harder search from other starts, begun on another potential, was made for 24 random cases of this sort. It changed none of 31 barriers by over 0.03 eV, and 2 more had a value in only one of the searches. Rearranged structures are only met by chance, and it met one over 0.1 eV below the usual search's lowest in 1 of those cases. In one its lowest site was 1.6 eV (20%) higher.", "In 15 random cases on flat metals, two more layers with a finer k-mesh and more vacuum changed barriers by a mean of 0.01 eV (2% of their mean size) and at most 0.03 eV, and adsorption energies by a mean of 0.04 eV (1% or less of their mean size) and at most 0.14 eV. In 1 case the larger cell gave no barrier. In one more the two cells' lowest sites were unlike structures, 2.8 eV apart.", "In 11 random cases on flat metals, a wider cell changed barriers by a mean of 0.01 eV (3% of their mean size) and at most 0.07 eV, and adsorption energies by a mean of 0.04 eV (1% of their mean size) and at most 0.11 eV. In one more the two cells' lowest sites were unlike structures, 1.1 eV apart."], "meanings": "An adsorption energy is from the clean slab and the free atom, and is negative where the atom binds. A barrier for hopping is the highest saddle on the lowest route that was found from the adatom's lowest site to a copy of it, less that site's energy. A structure counts as rearranged, and not as a site, if an atom of the slab has left its place, or if the adatom lies over 2 Å below where it would touch the slab from above (by covalent radii).", "energies_eV": {"barrier for hopping, in the easiest direction": {"r²SCAN+rVV10": 0.026, "PBEsol": 0.018, "RPBE": 0.016}, "adsorption energy": {"r²SCAN+rVV10": -3.469, "PBEsol": -3.889, "RPBE": -2.724}}, "agreement_between_methods": ["The barrier for hopping spans 0.010 eV among these 3 methods, or 50% of their mean size.", "The adsorption energy spans 1.165 eV among these 3 methods, or 35% of their mean size.", "They agree on the sign of each energy that more than one of them gives."], "rates_per_second": {"about": "At 25, 100, 250 and 400 °C, for crossing one copy of that saddle from the site that its barrier counts from, by transition-state theory with no tunnelling or recrossing. Every method takes r²SCAN+rVV10's prefactors, which treat the adatom alone, on a held slab, as a quantum harmonic oscillator. The prefactors haven't been checked against measurements, and an error of 0.1 eV in a barrier changes a rate 49-fold at 25 °C and 5.6-fold at 400 °C.", "hopping, in the easiest direction": {"prefactor": "1.8e12, 1.8e12, 1.8e12, 1.8e12 (from vibrations of 2.4, 2.4 and 4.8 THz at the site, and 3.2 and 4.9 THz across the saddle)", "note": "The barrier is under 3 kT from 25 °C in r²SCAN+rVV10, PBEsol and RPBE. The motion is then no longer by separate hops, and the rate is only a scale.", "r²SCAN+rVV10": "6.6e11, 8.0e11, 1.0e12, 1.2e12", "PBEsol": "8.9e11, 1.0e12, 1.2e12, 1.3e12", "RPBE": "9.7e11, 1.1e12, 1.3e12, 1.4e12", "fastest_over_slowest": "1.5, 1.4, 1.2, 1.2"}}, "routes_in_r²SCAN+rVV10": {"barrier for hopping, in the easiest direction": "Routes of this height span the whole plane. On the corrected potential one of them has 2 moves, of 1.5 and 1.5 Å, and advances by (-1.3, -2.2) Å."}, "sites_and_saddles_in_r²SCAN+rVV10": {"lowest site": {"place": "an fcc hollow (above no atom of the second layer)", "nearest_neighbours_A": "3 Cu at 2.43", "height_over_the_clean_slab's_outermost_atom_A": 1.85, "most_displaced_atom_of_the_slab": "Cu, by 0.08 Å", "adatom's_Bader_charge_e": 0.09, "adatom's_Hirshfeld_moment_muB": 2.62, "cell's_moment_muB": 3.07, "change_in_the_work_function_eV": -0.49, "atoms_around_the_adatom_A": "Ru 0.00 0.00 0.00; Cu -1.34 -0.77 -1.87; Cu 1.35 -0.77 -1.87; Cu 0.00 1.56 -1.87; Cu 0.00 -2.93 -1.80; Cu -2.54 1.47 -1.80; Cu 2.55 1.47 -1.81; Cu 0.00 -1.47 -3.86; Cu -1.27 0.74 -3.86; Cu 1.28 0.74 -3.86"}, "saddle of the hop": {"energy_over_the_lowest_site_eV": 0.026, "place": "0.3 Å from a bridge", "nearest_neighbours_A": "2 Cu at 2.39, 1 Cu at 2.58", "height_over_the_clean_slab's_outermost_atom_A": 1.84, "most_displaced_atom_of_the_slab": "Cu, by 0.15 Å", "adatom's_Bader_charge_e": 0.08, "adatom's_Hirshfeld_moment_muB": 2.59, "cell's_moment_muB": 3.05, "change_in_the_work_function_eV": -0.48, "adatom's_rough_share_of_the_motion_along_the_path": 0.87, "atoms_around_the_adatom_A": "Ru 0.00 0.00 0.00; Cu -0.96 1.07 -1.90; Cu 0.44 -1.37 -1.90; Cu 1.65 0.95 -1.75; Cu -2.09 -1.21 -1.74; Cu 0.39 3.19 -1.82; Cu 2.96 -1.26 -1.82; Cu 0.39 0.22 -3.84; Cu -3.46 0.97 -1.82; Cu -0.89 -3.49 -1.82"}, "other site 1": {"energy_over_the_lowest_site_eV": 0.012, "place": "an hcp hollow (above an atom of the second layer)", "nearest_neighbours_A": "3 Cu at 2.43", "height_over_the_clean_slab's_outermost_atom_A": 1.86, "most_displaced_atom_of_the_slab": "Cu, by 0.08 Å", "adatom's_Bader_charge_e": 0.09, "adatom's_Hirshfeld_moment_muB": 2.64, "cell's_moment_muB": 3.09, "change_in_the_work_function_eV": -0.49, "atoms_around_the_adatom_A": "Ru 0.00 0.00 0.00; Cu 1.34 0.77 -1.87; Cu -1.34 0.77 -1.87; Cu 0.00 -1.55 -1.87; Cu 0.00 2.93 -1.83; Cu 2.54 -1.47 -1.83; Cu -2.54 -1.47 -1.83; Cu 0.00 0.00 -3.87"}}, "clean_surface": {"work_function_eV": {"r²SCAN+rVV10": 4.88, "PBEsol": 4.89, "RPBE": 4.53}, "top_layer's_d_band_centre_from_the_Fermi_level_eV": {"r²SCAN+rVV10": {"Cu": -2.57}}}, "free_atom": {"moment_muB": {"r²SCAN+rVV10": 4.0, "PBEsol": 4.0, "RPBE": 4.0}}, "run_times": ["r²SCAN+rVV10 relaxation of a bulk metal in the DFT code (1 atoms): 8 s on 8 vCPUs (AMD EPYC).", "r²SCAN+rVV10 relaxation of a clean slab (64 atoms): 277 s on 16 vCPUs (AMD EPYC).", "search for sites and paths on the learned potential PET-MAD-S v1.6.0 (65 atoms): 409 s on 8 vCPUs (Intel Xeon).", "r²SCAN+rVV10 single points that steer the search in the DFT code, 3 runs (65 atoms): 127 to 185 s each on 16 vCPUs (AMD EPYC, Intel Xeon).", "search for sites and paths on the learned potential PET-OMat-S v1.0.0, corrected to the DFT points so far, 4 runs (65 atoms): 94 to 264 s each on 8 vCPUs (AMD EPYC).", "r²SCAN+rVV10 points that settle a minimum, and its search for lower states, in the DFT code, 2 runs (65 atoms): 747 to 1,204 s each on 16 vCPUs (AMD EPYC, Intel Xeon).", "r²SCAN+rVV10 points that settle a saddle, and its search for lower states, in the DFT code, 2 runs (65 atoms): 835 to 1,188 s each on 16 vCPUs (AMD EPYC 9755, Intel Xeon 6975P-C).", "r²SCAN+rVV10 single point of a clean slab, with the search for lower states, in the DFT code (64 atoms): 398 s on 16 vCPUs (AMD EPYC).", "r²SCAN+rVV10 states of a free atom in the DFT code (1 atoms): 40 s on 8 vCPUs (AMD EPYC).", "r²SCAN+rVV10 single points for the adatom's vibrations in the DFT code, 2 runs (65 atoms): 413 to 667 s each on 16 vCPUs (AMD EPYC, Intel Xeon).", "PBEsol relaxation of a bulk metal in the DFT code (1 atoms): 7 s on 8 vCPUs (AMD EPYC).", "PBEsol relaxation of a clean slab, 2 runs (64 atoms): 25 to 278 s each on 16 vCPUs (AMD EPYC).", "PBEsol single point of a clean slab, with the search for lower states, in the DFT code (64 atoms): 299 s on 16 vCPUs (AMD EPYC).", "PBEsol states of a free atom in the DFT code (1 atoms): 14 s on 8 vCPUs (AMD EPYC).", "PBEsol points that settle a minimum, and its search for lower states, in the DFT code, 2 runs (65 atoms): 182 to 236 s each on 16 vCPUs (AMD EPYC, Intel Xeon).", "PBEsol points that settle a saddle, and its search for lower states, in the DFT code (65 atoms): 483 s on 16 vCPUs (AMD EPYC 9755).", "RPBE relaxation of a bulk metal in the DFT code (1 atoms): 6 s on 8 vCPUs (AMD EPYC).", "RPBE relaxation of a clean slab, 2 runs (64 atoms): 23 to 258 s each on 16 vCPUs (AMD EPYC).", "RPBE single point of a clean slab, with the search for lower states, in the DFT code (64 atoms): 257 s on 16 vCPUs (AMD EPYC).", "RPBE states of a free atom in the DFT code (1 atoms): 16 s on 8 vCPUs (AMD EPYC).", "RPBE points that settle a minimum, and its search for lower states, in the DFT code, 2 runs (65 atoms): 307 to 599 s each on 16 vCPUs (Intel Xeon, Intel Xeon 6975P-C).", "RPBE points that settle a saddle, and its search for lower states, in the DFT code (65 atoms): 766 s on 16 vCPUs (Intel Xeon)."]}